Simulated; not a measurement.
{"step": "SiH2I2* → SiH2I* + I*", "covered_by": "I*, 8 in the cell, or 5.9 a nm²", "face": "C54-TiSi₂(111)", "about": "Part of a network of reactions for the thermal atomic layer deposition of TiSi2 on itself. The slab was cut from the crystal at rev-vdW-DF2's lattice (a = 4.805, b = 8.267, c = 8.541 Å), and is 6.9 Å thick, with its lowest 42% of atoms held and Si outermost. In rev-vdW-DF2 it had the lowest surface energy of 26 endings of 9 low-index faces that aren't polar, each in its smallest cell, at chemical potentials midway between those of the film's equilibria with its two neighbouring solids. In rev-vdW-DF2's tests of this slab with Cl, CO and an adatom, a finer k-mesh than the energies' moved an energy of adsorption by up to 0.01 eV (1.1%), a wider cell (where the site was the same) by 0.006 eV (0.5%), and more held layers by 0.04 eV (3.5%), where the percentages are of those energies' mean size. The film is taken to be this form of the crystal, though it may grow in another, or be amorphous.", "method": "Plane-wave PAW DFT in our DFT code. rev-vdW-DF2 made the structures and vibrations, from starts that learned potentials proposed, and r²SCAN+rVV10, optB88-vdW and RPBE are single points on those structures. optB88-vdW is close kin to rev-vdW-DF2, so their agreement shows little. RPBE has no dispersion, so it binds large fragments too weakly, to the slab and to each other. A star marks what is adsorbed. Energies are electronic, with no zero-point energy unless they say so. PET-MAD ran with D3 dispersion. The slab is Ti24Si48, with its lowest 30 atoms held, in a cell of 1.36 nm² by 25 Å, with a dipole correction. Its k-mesh is 2×2 shifted for structures and 3×3 for energies, which are extrapolated from a Gaussian smearing of 0.2 eV. Each energy had a search for lower electronic states. rev-vdW-DF2's also tested for a magnet, and the other methods have spin only where it found one. In a bond or a structure the slab's atoms are marked (s) and the layer's (l), and z is from the slab's highest atom under the layer alone. Atoms count as bonded within 1.22 times the sum of their covalent radii plus 0.1 Å, and hollows of different stacking aren't told apart. Wavenumbers are with the slab held still, so by the reduced mass the stretch of a bond to one of its atoms is too low, by up to about half where that atom is much the lighter. The layer is held still too, so the stretch of a heavy atom's bond to one of its light atoms can be several times too low. The layer's copies are spectators, and whatever the equation names is added to them. Every structure has that same count, which stay whole on the slab but are arranged anew, and its energy is taken against the layer alone, as its own search arranged it, which needn't be the lowest way. What is added can squeeze the spectators into the rest of a small cell, which can cost more than on a wide face at this coverage. Only a metal atom that is added, bare or in a complex, may bond to spectators, and not if one of its ligands is their like. Any other bond to one counts as another species, and so as another step. Whether such a layer would form, or last at a process's temperature, isn't tested here. Each reactant and product is at its lowest found, in a cell of its own with the whole layer. But SiH2I2* was sought by landing the free molecule, so a lower form may lie behind a barrier. A path may pass through such a form, and the values still count from the given one.", "the_layer_alone_in_rev-vdW-DF2": {"copies_by_their_bonds": {"I to 1 Si and 1 Ti": 6, "I to 1 Si": 2}}, "search": "The learned potential PET-MAD began 36 scans and 80 guesses with the bonds half made, tried tops in 144 further arrangements of the spectators, and refined the lowest. A further search put DFT's top on the clean face among the spectators. DFT tried only the lowest few paths, and a lower one may exist. Moves between sites, of the spectators too, are taken to be faster than the step.", "known_errors": ["Against 15 barriers of small molecules on Ru, Rh, Ir and NiAl, derived from measurements (three are those of functionals that match molecular beams, one of them RPBE), the mean absolute error was 0.41 eV (46% of the mean size) in rev-vdW-DF2, 0.50 (55%) in r²SCAN+rVV10, 0.35 (39%) in optB88-vdW and 0.16 (18%) in RPBE. On average rev-vdW-DF2 put the 7 from the gas 0.56 eV (77%) too low, the 5 splittings on the surface 0.29 eV (31%) too low and the 3 recombinations 0.28 eV (22%) too high. In rev-vdW-DF2, 29 differences between them of over 0.2 eV (0.87 on average) were 58% off, and 86% had the right sign. So rev-vdW-DF2 missed our pass mark (0.2 eV and 25%, with differences under 50% off and 85% right in sign). RPBE met it. Trends between faces are barely tested. No measured case had a halogen, a precursor or a large ligand, or was on Mo or a silicide.", "That check is of clean faces. Among spectators only two values were checked, water's binding among O on Ru and CO's barrier to burning among O on Rh (with 0.44 of a layer, against the measured 0.5), and the mean absolute error was 0.18 eV (20% of the mean size) in rev-vdW-DF2, 0.33 (37%) in r²SCAN+rVV10, 0.18 (21%) in optB88-vdW and 0.27 (30%) in RPBE. These are too few for a pass.", "A lower arrangement may exist. A fragment that is no step's reactant has seldom had such a start.", "Of 161 random states and tops on covered faces, a search twice as long from another seed found one lower by over 0.1 eV for 29 (18%), by 1.12 eV at most, and only a higher one for 25. It found one for 1 of the 2 that had none.", "In 14 random cases with no spin in the narrower cells, VASP's r²SCAN+rVV10 gave the saddles' heights over their two ends within 0.008 eV of this program's on average (1.0% of their mean size), and 0.04 eV at worst."], "outcome": "The top is a saddle that was converged on DFT's forces, with a negative curvature along its mode. DFT relaxations from its two sides gave the structures before and after it. Those could stop at 0.05 eV/Å, so either may be a shelf and no true minimum.", "top_above_the_reactants_eV": {"covered": {"rev-vdW-DF2": 1.29, "r²SCAN+rVV10": 1.51, "optB88-vdW": 1.49, "RPBE": 2.13, "range": "0.84 eV, 52% of their mean size (0.22 eV without RPBE)"}, "clean": {"r²SCAN+rVV10": 0.41, "optB88-vdW": 0.41, "RPBE": 0.25}}, "top_above_the_free_molecule_eV": {"covered": {"rev-vdW-DF2": 0.78, "r²SCAN+rVV10": 1.01, "optB88-vdW": 0.83, "RPBE": 2.62, "range": "1.84 eV, 140% of their mean size (0.23 eV without RPBE)", "signs": "agree"}, "clean": {"r²SCAN+rVV10": -0.09, "optB88-vdW": -0.17, "RPBE": 0.59}}, "top_above_the_products_eV": {"covered": {"rev-vdW-DF2": 1.33, "r²SCAN+rVV10": 1.35, "optB88-vdW": 1.34, "RPBE": 1.21, "range": "0.14 eV, 11% of their mean size (0.02 eV without RPBE)"}, "clean": {"r²SCAN+rVV10": 1.34, "optB88-vdW": 1.28, "RPBE": 1.09}}, "reaction_energy_eV": {"covered": {"rev-vdW-DF2": -0.04, "r²SCAN+rVV10": 0.16, "optB88-vdW": 0.15, "RPBE": 0.92, "range": "0.96 eV, 302% of their mean size (0.20 eV without RPBE)", "signs": "differ"}, "clean": {"rev-vdW-DF2": -0.97, "r²SCAN+rVV10": -0.92, "optB88-vdW": -0.87, "RPBE": -0.84}}, "rise_of_the_top_from_the_clean_face_eV": {"r²SCAN+rVV10": 1.09, "optB88-vdW": 1.0, "RPBE": 2.03, "signs": "agree"}, "rates": {"about": "By transition-state theory, at kT/h over the highest in free energy of the top and the two sides, with no tunnelling, diffusion or count of equivalent paths. Where two fragments meet, a constant is per site, and is to be multiplied by both coverages. The adsorbate's atoms vibrate harmonically on a rigid slab, with imaginary modes and those under 50 cm⁻¹ raised to that, which understates the entropy of what is loosely bound. They leave out the layer's own vibrations and the entropy of its arrangements.", "°C": [200, 300, 400], "forward": {"rev-vdW-DF2_zero_point_change_to_the_top_eV": -0.03, "rev-vdW-DF2_prefactor_over_the_top_at_300_°C_per_s": "6.7e+11", "log10_rate_constant_per_s": {"rev-vdW-DF2": [-1.7, 0.7, 2.4], "r²SCAN+rVV10": [-3.9, -1.2, 0.8], "optB88-vdW": [-3.8, -1.1, 0.9], "RPBE": [-10.5, -6.6, -3.9], "range": [8.8, 7.3, 6.3], "range_without_RPBE": [2.2, 1.9, 1.6]}}, "backward": {"rev-vdW-DF2_zero_point_change_to_the_top_eV": -0.01, "rev-vdW-DF2_prefactor_over_the_top_at_300_°C_per_s": "2.2e+12", "log10_rate_constant_per_s": {"rev-vdW-DF2": [-1.7, 0.7, 2.5], "r²SCAN+rVV10": [-1.9, 0.6, 2.3], "optB88-vdW": [-1.8, 0.7, 2.4], "RPBE": [-0.4, 1.8, 3.4], "range": [1.5, 1.2, 1.1], "range_without_RPBE": [0.2, 0.1, 0.2]}}, "from_the_gas": {"about": "Of an ideal gas that is trapped at every collision, and then either leaves or takes this step, on 15 sites a nm². It assumes a free way to where the path begins, which may be a ready hole in the layer, so the real chance may be orders of magnitude lower.", "collisions_per_site_and_s_at_10_Pa": [4800.0, 4400.0, 4000.0], "log10_chance_per_collision_if_the_way_in_is_free": {"rev-vdW-DF2": [-13.6, -12.0, -10.8], "r²SCAN+rVV10": [-16.1, -14.0, -12.6], "optB88-vdW": [-14.2, -12.5, -11.2], "RPBE": [-33.2, -28.2, -24.6], "range": [19.6, 16.2, 13.8], "range_without_RPBE": [2.5, 2.0, 1.8]}}}, "in_rev-vdW-DF2": {"apart": {"SiH2I2*": "it lies clear of the slab", "I*": "I to 1 Si and 2 Ti", "SiH2I*": "Si to 1 Si"}, "along_the_path": {"before": {"eV_against_the_top_on_the_structures_mesh": -1.28, "parting_I1–Si2_Å": 2.46, "bonded": "it lies clear of the slab"}, "top": {"eV_against_the_top_on_the_structures_mesh": 0.0, "parting_I1–Si2_Å": 2.82, "bonded": "I to 1 Si; Si to 1 Si"}, "after": {"eV_against_the_top_on_the_structures_mesh": -0.3, "parting_I1–Si2_Å": 3.53, "bonded": "I to 1 Si; Si to 1 Si and 2 Ti; H to 1 Ti"}}, "at_the_top": {"bonds_to_the_slab_Å": {"I1–Si(s)": [2.94], "Si2–Si(s)": [2.51]}, "own_bonds_Å": {"I1–Si2": 2.82, "Si2–H3": 1.51, "Si2–H4": 1.49, "Si2–I5": 2.54}, "bader_charge_e": -0.27, "bader_charges_e": {"I1": -0.33, "Si2": 1.8, "H3": -0.64, "H4": -0.63, "I5": -0.47}, "work_function_eV": {"the_layer_alone": 4.99, "with_it": 5.2}, "wavenumbers_cm-1": "32i 26 33 62 73 83 145 206 280 467 627 756 800 1981 2158", "to_the_nearest_spectators_Å": ["H4–I(l) 2.99", "I1–I(l) 3.60", "Si2–I(l) 3.72"], "structure_Å": "I1 0.00 0.00 2.49; Si2 -1.76 2.03 1.63; H3 -2.96 2.53 0.86; H4 -0.73 3.10 1.71; I5 -2.94 1.98 3.88; Si(s) -1.18 0.38 -0.18; I(l) 0.63 5.63 2.52; I(l) -1.91 -2.80 1.29; I(l) -3.14 5.48 1.56"}}, "notes": ["SiH2I2* is bound differently on the clean face (I to 1 Ti), so the two faces' values are of unlike states.", "In RPBE the reactant lies above the free molecule at this structure, so barriers and rates from that state mean little there."], "doubts": ["Some of these results are doubtful; see the notes after them."], "notes_on_the_results": {"doubts": ["SiH2I2* on the clean face has a pose 0.46 eV lower in rev-vdW-DF2 that counts as broken, though its Si–H distance is only 2.06 Å, so its energy depends on where a bond is taken to end.", "In rev-vdW-DF2 2 of 5 starts of SiH2I2* on the clean face didn't stay as they were. The lowest of those became SiHI2* + H*, 0.46 eV below the given state, which may be short-lived.", "On PET-MAD 17 of 112 starts of SiH2I2* on the clean face broke up, so it may split as it lands. Its state is only the lowest that stayed whole.", "I*, with the layer, moves an atom of the slab by about 1.2 Å, so it doesn't simply lie on the face as that was cut.", "The top, with the layer, moves an atom of the slab by about 0.99 Å, so it doesn't simply lie on the face as that was cut."]}, "run_times": ["a search for a fragment's layers with the learned potential PET-MAD (90 atoms): 1,979 s on 16 vCPUs (AMD EPYC).", "anneals by molecular dynamics, and relaxations with a learned potential, and not DFT (80 atoms): 102 s on one shared H100.", "relaxations with a learned potential, and not DFT (80 atoms): 1 s on one shared H100.", "rev-vdW-DF2 relaxation of a slab in our DFT code, 5 runs (80 atoms): 59 to 98 s each on 16 vCPUs (AMD EPYC).", "rev-vdW-DF2 single point on a slab in our DFT code, with a search for lower electronic states, 4 runs (80 to 85 atoms): 37 to 368 s each on 16 vCPUs (AMD EPYC).", "a search for a fragment's poses with the learned potential PET-MAD (77 atoms): 744 s on 16 vCPUs (AMD EPYC).", "a search for a step's saddles with the learned potential PET-MAD, 3 runs (77 to 85 atoms): 727 to 4,833 s each on 16 vCPUs (AMD EPYC, Intel Xeon).", "a search for a fragment's poses among spectators with the learned potential PET-MAD (85 atoms): 589 s on 16 vCPUs (AMD EPYC).", "rev-vdW-DF2 search for a saddle and its ends in our DFT code, with the learned potential PET-MAD choosing the steps (85 atoms): 601 s on 16 vCPUs (AMD EPYC).", "r²SCAN+rVV10 single point on a slab in our DFT code, with a search for lower electronic states, 2 runs (80 to 85 atoms): 123 to 162 s each on 16 vCPUs (AMD EPYC).", "optB88-vdW single point on a slab in our DFT code, with a search for lower electronic states, 2 runs (80 to 85 atoms): 45 to 64 s each on 16 vCPUs (AMD EPYC, Intel Xeon).", "RPBE single point on a slab in our DFT code, with a search for lower electronic states, 2 runs (80 to 85 atoms): 40 to 54 s each on 16 vCPUs (Intel Xeon).", "rev-vdW-DF2 force constants of an adsorbate by finite differences in our DFT code (85 atoms): 458 s on 16 vCPUs (Intel Xeon)."]}